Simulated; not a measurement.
{"formula": "Ca2Au3GaAl4", "space_group": "P-4m2", "property": "relaxed structure and formation energy", "method": {"name": "r²SCAN", "program": "our DFT code", "known_error": "On alloys and other crystals with few anions or none in our tests, it missed measured formation enthalpies by 0.05 eV per atom and volumes by 1.5% on average. Its competing phases and elements may have used any of our builds. Put on one zero, their energies agreed within 0.13 meV per atom in nine of ten, but about one magnetic run in fifty ended in another state."}, "notes": ["A learned potential took the relaxation's first steps, and DFT finished it. No distortion of lower symmetry was looked for, except any that an order of spins or orbitals brings, so the crystal may be unstable against one.", "The values with spin–orbit coupling rest on a further run, with no atom moved. All the others leave it out. In our tests on six compounds, our DFT code and VASP differed by 0.01 eV per atom on average in the coupling's effect on the formation energy.", "The hull is built from a list of measured and predicted phases of these elements, in the same method. Most of those were relaxed by a learned potential and then loosely by DFT, which in a few left the potential's cell as it was.", "In our tests the cohesive energies of 22 transition metals missed by 0.4 eV per atom on average, and a compound carries its elements' errors in proportion.", "The states at the Fermi level are averaged over about 0.1 eV.", "A label such as Au1 counts that element's sites, in the structure's order.", "The formation energy is relative to fcc Ca, fcc Au, α-Ga and fcc Al.", "Our list of phases has no other structure of this formula, so none was compared."], "values": {"formation_energy_eV_per_atom": -0.632, "energy_above_hull_meV_per_atom": 25, "cohesive_energy_eV_per_atom": 3.8, "band_gap_eV": 0.0, "states_at_fermi_level_per_eV_per_atom": 0.41, "unenhanced_sommerfeld_coefficient_mJ_per_K2_per_mol_of_atoms": 0.96, "density_g_per_cm3": 7.05, "volume_Å3_per_atom": 19.99, "magnetic_order": "none", "formation_energy_with_spin_orbit_eV_per_atom": -0.659, "band_gap_with_spin_orbit_eV": 0.0, "states_at_fermi_level_with_spin_orbit_per_eV_per_atom": 0.41, "dimensions_of_bonding": 3, "is_polar": false, "nearest_neighbours_Å": {"Au–Al": 2.5, "Ga–Al": 2.6, "Ca–Al": 3.28}, "neighbours": {"Ca": "8 Al (4 at 3.28 and 4 at 3.47 Å), 6 Au (4 at 3.30 and 2 at 3.44 Å) and 2 Ga at 3.44 Å", "Au1": "4 Al at 2.60 Å, 4 Ga at 3.04 Å and 4 Ca at 3.44 Å [distorted cuboctahedron]", "Au2": "5 Al (1 at 2.50 and 4 at 2.58 Å) and 4 Ca at 3.30 Å", "Ga": "4 Al at 2.60 Å, 4 Au at 3.04 Å and 4 Ca at 3.44 Å [distorted cuboctahedron]", "Al1 and Al2": "4 Au at 2.58 Å, 4 Al at 3.04 Å and 4 Ca at 3.47 Å [distorted cuboctahedron]", "Al3": "3 Au (1 at 2.50 and 2 at 2.60 Å), 2 Ga at 2.60 Å and 4 Ca at 3.28 Å"}, "lowest_mixture_of_other_formulas": [{"formula": "Ca4Au9Al13", "space_group": "P-6m2", "share_of_atoms": 0.433, "formation_energy_eV_per_atom": -0.639, "structure_is_by_analogy": true}, {"formula": "CaAuGaAl2", "space_group": "I4mm", "share_of_atoms": 0.292, "formation_energy_eV_per_atom": -0.617, "structure_is_from": "OQMD"}, {"formula": "Ca2Au3Al4", "space_group": "Pnma", "share_of_atoms": 0.15, "formation_energy_eV_per_atom": -0.687, "structure_is_by_analogy": true}, {"formula": "CaAuGa", "space_group": "Imm2", "share_of_atoms": 0.125, "formation_energy_eV_per_atom": -0.776, "structure_is_by_analogy": true}], "energy_above_that_mixture_meV_per_atom": 25}, "structure": {"cell": {"a": 4.303, "c": 10.795}, "sites": [["Ca", "2g", 0, 0.5, 0.2482], ["Au", "1a", 0, 0, 0], ["Au", "2g", 0, 0.5, 0.6326], ["Ga", "1b", 0.5, 0.5, 0], ["Al", "1c", 0.5, 0.5, 0.5], ["Al", "1d", 0, 0, 0.5], ["Al", "2g", 0, 0.5, 0.8641]], "relaxed_in": "r²SCAN", "before_relaxation": {"source": "a calculated one from the Alexandria database", "space_group": "P-4m2", "cell": {"a": 4.291, "c": 11.091}, "sites": [["Ca", "2g", 0, 0.5, 0.2482], ["Au", "1a", 0, 0, 0], ["Au", "2g", 0, 0.5, 0.6351], ["Ga", "1b", 0.5, 0.5, 0], ["Al", "1c", 0.5, 0.5, 0.5], ["Al", "1d", 0, 0, 0.5], ["Al", "2g", 0, 0.5, 0.8629]]}}, "notes_on_the_results": {"notes": ["The CaAuGa in the mixture lies 7 meV per atom below a measured form, which is in space group Pnma (COD 1510615).", "No lower state came from starting with parallel spins."]}, "run_times": {"relaxation_and_ground_state": ["The learned potential PET-MAD, first guess at the structure, which DFT may not use (10 atoms): 11 s on 4 vCPUs (Intel Xeon).", "Our DFT code, r²SCAN single point, 5 runs (10 atoms): from 9 s (192 k-points, light settings) to 26 s (432 k-points) on 4 vCPUs (AMD EPYC), summing to 82 s.", "Our DFT code, r²SCAN relaxation, 2 runs (10 atoms, 5 steps): 12 s (196 k-points) and 13 s (432 k-points) on 16 vCPUs (AMD EPYC).", "Our DFT code, r²SCAN single point with band energies (10 atoms, 256 k-points, bands at 121 k-points): 14 s on 16 vCPUs (AMD EPYC).", "Our DFT code, r²SCAN single point with density of states (10 atoms, 147 k-points, 1,176-point k-mesh for the density of states): 10 s on 16 vCPUs (AMD EPYC).", "Our DFT code, r²SCAN+SOC single point with density of states (10 atoms, 147 k-points, 1,176-point k-mesh for the density of states): 45 s on 16 vCPUs (AMD EPYC).", "Together these used 31 vCPU-minutes."]}}